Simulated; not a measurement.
{"formula": "Cs2RbRhF6", "space_group": "Fm-3m", "property": "effective masses", "method": {"name": "r²SCAN without spin–orbit coupling or phonons, as the bare bands' conductivity masses, averaged over each edge's carriers at 300 K", "program": "The DFT code and BoltzTraP2 26.3.1"}, "notes": ["The distance to the next band is the least at one k-point, among the states within 0.1 eV of the edge.", "Spin–orbit coupling splits a degenerate valence top, and in our tests on nine cubic crystals made the holes' density-of-states mass 1.8 times lighter.", "Values are capped at 50 mₑ. A heavier mass is only rough, and the interpolation's noise can make it far too light.", "The remaining notes are on the crystal's structure and ground state.", "In our tests on compounds of Rh, Ir, Pd, Pt or Au with oxygen or a halogen, the gap in r²SCAN was typically 30 to 50% narrower than HSE06's, which may itself be too wide."], "caution": "Some of these results are doubtful; see the notes after them.", "values": {"electron_mass_mₑ": 3.5, "electron_density_of_states_mass_mₑ": 7.8, "effective_density_of_conduction_states_at_300_K_per_cm3": 5.5e+20, "conduction_bottom_at": "X", "distance_to_the_next_conduction_band_eV": 0.0, "hole_mass_mₑ": 42, "hole_density_of_states_mass_mₑ": "over 50", "valence_top_at": "X", "distance_to_the_next_valence_band_eV": 0.0}, "structure": {"cell": {"a": 9.25}, "sites": [["Cs", "8c", 0.25, 0.25, 0.25], ["Rb", "4a", 0, 0, 0], ["Rh", "4b", 0.5, 0.5, 0.5], ["F", "24e", 0.2853, 0, 0]], "relaxed_in": "r²SCAN", "starting_structure": "a calculated one from the Open Quantum Materials Database"}, "ground_state": {"method": "r²SCAN", "program": "dft", "energy_above_hull_meV_per_atom": 0, "magnetic_order": "none"}, "notes_on_the_results": {"notes": ["Holes, whose edge lies at X: 42.2 mₑ in all directions. Their density-of-states mass, with all bands and valleys, is 52 mₑ. Two bands meet at the edge, to within 5 meV."], "on_the_method": {"known_error": "We have no test on bands as narrow as its electrons' and holes', whose masses depend strongly on the functional, and whose real carriers often hop as small polarons."}}, "run_times": {"this_property": ["r²SCAN single point with band energies, 4 runs (10 atoms, 4×4×4 k-mesh): from 7 s (bands at 1 k-point) to 17 s (bands at 108 k-points) on 4 vCPUs (AMD EPYC), summing to 41 s.", "r²SCAN single point with band energies, 2 runs (10 atoms, 4×4×4 k-mesh, bands at 320 k-points): 11 s each on 16 vCPUs (AMD EPYC).", "BoltzTraP2, band interpolation and Boltzmann transport (10 atoms, 5 bands, 143 irreducible k-points): 5 s on 4 vCPUs (Intel Xeon).", "Together these used 8.9 vCPU-minutes."]}}